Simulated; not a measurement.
{"formula": "Cs2TeI6", "space_group": "Fm-3m", "property": "the gap in a hybrid made for molecules, with unscreened exchange at long range", "method": {"name": "a long-range corrected hybrid, starting from the crystal as relaxed in r²SCAN+rVV10", "program": "dft", "settings": {"hybrid": "CAM-B3LYP"}, "run_in": "CAM-B3LYP", "as_run": ["The DFT code calculated the crystal as relaxed in r²SCAN+rVV10, with no atom moved, in CAM-B3LYP, which has 19% exact exchange at short range and 65% at long range, with parameters fitted to molecules."], "in_general": "CAM-B3LYP (Yanai et al., 2004) and LC-ωPBE (Vydrov and Scuseria, 2006) lack a crystal's screening. Spin–orbit coupling and zero-point motion are left out. Allowing for those, in our tests CAM-B3LYP's gaps were 1 to 3 eV too wide in semiconductors and main-group oxides, and LC-ωPBE's 4 to 5, reaching 5 and 7 with partly filled d shells. CAM-B3LYP was within about 1 eV in alkali halides and alkaline-earth fluorides. The DFT code gives the levels and the moments. Our own scripts find the band edges, taking levels between the k-mesh's points from a like hybrid of shorter range.", "caveats": ["Spin–orbit coupling, which is left out, may narrow this gap. In our tests on 207 iodides, pooled over methods from PBE and r²SCAN to hybrids and G₀W₀, it took 0.2 eV off the gap in the median, and up to 0.5."]}, "notes": ["The DFT code calculated the crystal as relaxed in r²SCAN+rVV10, with no atom moved, in CAM-B3LYP, which has 19% exact exchange at short range and 65% at long range, with parameters fitted to molecules."], "values": {"band_gap_by_CAM-B3LYP_in_eV": 3.87}, "structure": {"cell": {"a": 11.683}, "sites": [["Cs", "8c", 0.25, 0.25, 0.25], ["Te", "4a", 0, 0, 0], ["I", "24e", 0.252, 0, 0]], "relaxed_in": "r²SCAN+rVV10", "starting_structure": "a calculated one from the Materials Project"}, "notes_on_the_results": {"notes": ["Band gap (CAM-B3LYP): 3.87 eV, indirect, from X to L. The least direct gap is 4.29 eV, at L. Spin–orbit coupling, which is left out, may narrow this gap. In our tests on 207 iodides, pooled over methods from PBE and r²SCAN to hybrids and G₀W₀, it took 0.2 eV off the gap in the median, and up to 0.5. r²SCAN+rVV10's own gap is 1.46 eV, from Γ to L, and its least direct gap is 1.80 eV."]}, "run_times": {"this_calculation": ["CAM-B3LYP single point (9 atoms, 4×4×4 k-mesh): 68 s on 16 vCPUs (AMD EPYC).", "The DFT code, double-range-separated hybrid single point with band energies (9 atoms, 4×4×4 k-mesh, bands at 1 k-point): 91 s on 16 vCPUs (Intel Xeon).", "Together these used 42 vCPU-minutes."]}}